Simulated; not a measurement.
{"molecule": "InMe(NMe2)2", "what": "The cross section and rate for the ionisation of bis(dimethylamido)(methyl)indium by electrons, with its polarisability, in the gas", "formula": "C5H15InN2", "ligands": {"Me": "methyl", "NMe2": "dimethylamido"}, "about": "Each species is calculated as one molecule in vacuum, in its lowest form found. Molecules are chosen to fill series, and some have never been made.", "series": ["The ions of MMe(NMe2)2, in the gas", "The ions of In(NMe2)2X, in the gas", "The ions of InMeX2, in the gas", "The ions of InMe₃₋ₙ(NMe2)ₙ, in the gas", "The ions of InMe(NMe2)ₙ, in the gas"], "method": {"structure": "The lowest form found of the neutral, a singlet, from starts that the learned potential OrbMol-v2 proposed. It was relaxed in ωB97X-D3(BJ), in PySCF.", "cross_section": "The binary-encounter-Bethe (BEB) model of Kim and Rudd (Phys. Rev. A 50, 3954), a formula with no fitted constant, on the binding and kinetic energies of Hartree–Fock orbitals from PySCF 2.15.1. Those are in def2-TZVP. The level with the largest share (86%) of the orbital that ωB97X-D3(BJ)'s ion lacks is moved to ωB97M-V's vertical ionisation energy, as is any that lies above that, and the others keep Hartree–Fock's energies, which are often too deep. The rates depend strongly on those levels, so they're rougher than the peak. It's the total over all the ions that a collision gives, but leaves out excitation followed by autoionisation. Orbitals of like energies are listed together. Atoms beyond Ne have that basis uncontracted, and SBKJC core potentials, after Huo and Kim (Chem. Phys. Lett. 319, 576). Ionisation from those cores is left out.", "on_G₀W₀'s_levels": "The same sum, on ωB97X-D3(BJ)'s orbitals in that basis, with their binding energies from PySCF's G₀W₀ (density-fitted, by analytic continuation), and with no level moved. Each estimates a band of the photoelectron spectrum, without spin–orbit coupling, though beyond about 20 eV a real band often breaks up into satellites. Levels that DFT puts deeper than 40 eV only keep DFT's energies, and are marked so. A level's make-up is Löwdin's, in the free atoms' orbitals.", "dipole_and_polarisability": "ωB97M-V without its VV10 term, in PySCF, with all electrons in x2c-TZVPPall and diffuse functions. The polarisability is the electronic part alone, from the dipole in small static fields."}, "checks_against_measurements": ["On 13 measured peak cross sections of main-group molecules (etchants, CO2 and halides of Si, Ga, Ge and Sn), BEB on Hartree–Fock's levels is off by a mean of 1.54 Å² (20.6%), and it misses the limits that were set beforehand (20% in values, 50% in their differences, and 85% of those with the right sign). Its mean signed error is -9.8%, and its largest is 3.71 Å². Its differences between related molecules are 38% off, and 10 of the 11 that are clearly not zero have the right sign. On those 13, BEB on G₀W₀'s levels is off by 22.7%, and misses the limits too. On 7 more (alcohols, oxides of nitrogen and C2H2), which are too few to judge, the two are off by 12.5% and 20.6%, or 16.1% and 19.5% with a rough value for SiMe4.", "The rates, and the cross sections away from the peak, aren't checked.", "On 240 measured photoelectron bands up to 20 eV, of 50 small closed-shell molecules with no metal (matched in order), G₀W₀ is off by a mean of 0.24 eV (1.6%) and at most 1.0 eV, which passes the limit of 3% that was set beforehand. On 58 measured first bands of closed shells, many with heavy atoms, G₀W₀ is off by a mean of 0.15 eV (1.3%) and at most 0.5 eV, which passes the limit of 3% that was set beforehand. Radicals' aren't checked.", "On 16 measured polarisabilities (of hydrides, halides, three metallocenes and OsO4), ωB97M-V is off by a mean of 0.31 Å³ (3.6%), which passes the limit of 6% that was set beforehand, as do its trends. It had no case like this one, so this counts as unchecked."], "vertical_ionisation_energy_eV": {"ωB97M-V": 7.45, "PBE0-D3(BJ)": 6.99, "r²SCAN-D4": 6.74, "B2GP-PLYP-D3(BJ)": 7.41}, "Hartree–Fock_orbitals_[binding_eV,kinetic_eV,electrons]": [[8.6, 42.9, 2, "moved to the ionisation energy"], [9.1, 38.7, 2], [10.7, 35.1, 2], [11.4, 44.7, 2], [13.4, 32.6, 4], [13.8, 33.7, 2], [14.2, 27.2, 4], [14.8, 26.2, 4], [15.8, 34.6, 4], [16.4, 26.9, 6], [17.3, 27.8, 2], [21.9, 42.2, 4], [24.6, 44.0, 2], [25.4, 37.6, 4], [27.4, 116.1, 10], [31.8, 48.7, 4], [96.7, 89.6, 6], [144.0, 59.7, 2], [305.6, 436.0, 10], [422.2, 601.9, 4]], "BEB_cross_section_Å²": {"8 eV": 0.118, "10 eV": 0.693, "12 eV": 1.58, "15 eV": 3.4, "20 eV": 8.12, "30 eV": 15.1, "50 eV": 21.3, "70 eV": 22.7, "100 eV": 22.3, "200 eV": 18.0, "500 eV": 10.7, "1000 eV": 6.55}, "its_peak": {"eV": 76, "Å²": 22.8}, "BEB_rate_coefficient_for_Maxwellian_electrons_m³_per_s": {"kT = 2 eV": {"value": 9.1e-16, "with_the_methods'_highest_and_lowest_ionisation_energies": [9.1e-16, 1.3e-15]}, "kT = 3 eV": {"value": 5.6e-15, "with_the_methods'_highest_and_lowest_ionisation_energies": [5.6e-15, 6.8e-15]}, "kT = 5 eV": {"value": 3.2e-14, "with_the_methods'_highest_and_lowest_ionisation_energies": [3.2e-14, 3.5e-14]}, "kT = 10 eV": {"value": 1.6e-13, "with_the_methods'_highest_and_lowest_ionisation_energies": [1.6e-13, 1.6e-13]}}, "on_G₀W₀'s_levels": {"G₀W₀_levels_[binding_eV,kinetic_eV,electrons,make-up]": [[7.6, 44.5, 2, "76% N 2p"], [8.2, 39.0, 2, "66% N 2p"], [10.0, 37.4, 2, "56% C 2p"], [10.5, 46.6, 2, "49% N 2p"], [12.7, 33.2, 4, "50% C 2p, 32% H 1s"], [12.9, 32.6, 2, "44% C 2p, 26% H 1s"], [13.5, 27.9, 4, "59% C 2p, 38% H 1s"], [13.9, 26.9, 4, "58% C 2p, 38% H 1s"], [14.7, 35.9, 4, "49% C 2p, 29% N 2p"], [15.0, 26.5, 4, "52% C 2p, 26% H 1s"], [15.3, 28.8, 2, "49% C 2p, 24% H 1s"], [16.0, 28.6, 2, "41% C 2p, 26% N 2p"], [19.5, 44.1, 4, "30% H 1s, 22% C 2p"], [21.7, 50.6, 2, "41% C 2s, 33% H 1s"], [22.5, 40.0, 4, "46% C 2s, 32% H 1s"], [23.8, 107.2, 6, "85% In 4d"], [23.8, 120.3, 4, "99% In 4d"], [27.0, 49.0, 4, "43% N 2s, 25% C 2s"], [84.5, 89.8, 6, "100% In 4p", "DFT's"], [127.6, 60.5, 2, "99% In 4s", "DFT's"], [279.7, 435.6, 10, "99% C 1s", "DFT's"], [391.3, 601.4, 4, "100% N 1s", "DFT's"]], "BEB_cross_section_Å²": {"8 eV": 0.0801, "10 eV": 0.842, "12 eV": 1.96, "15 eV": 4.36, "20 eV": 9.89, "30 eV": 17.8, "50 eV": 24.3, "70 eV": 25.7, "100 eV": 25.0, "200 eV": 19.9, "500 eV": 11.8, "1000 eV": 7.21}, "its_peak": {"eV": 74, "Å²": 25.7}, "BEB_rate_coefficient_for_Maxwellian_electrons_m³_per_s": {"kT = 2 eV": 1.1e-15, "kT = 3 eV": 7e-15, "kT = 5 eV": 3.9e-14, "kT = 10 eV": 1.8e-13}, "agreement": "Its first level, at 7.59 eV, is 2% above ωB97M-V's vertical ionisation energy. Its peak is 13% above that on Hartree–Fock's levels, and its rate at kT = 3 eV is 24% above theirs."}, "in_ωB97M-V": {"dipole_moment_D": 0.64, "mean_polarisability_Å³": 18.2}, "atoms_in_ωB97X-D3(BJ)_Å": "In 0.000 0.000 0.000; C 2.090 -0.291 0.310; H 2.445 -1.155 -0.271; H 2.294 -0.488 1.373; H 2.662 0.597 0.004; C 0.175 2.476 -1.731; N -0.706 1.626 -0.961; C -2.086 2.045 -1.032; H 1.223 2.149 -1.635; H 0.126 3.532 -1.394; H -0.074 2.472 -2.813; H -2.506 1.960 -2.057; H -2.200 3.106 -0.726; H -2.718 1.446 -0.361; C -0.922 -2.397 1.594; N -1.330 -1.359 0.674; C -2.737 -1.417 0.356; H -1.444 -2.322 2.571; H -1.135 -3.410 1.193; H 0.160 -2.343 1.795; H -3.000 -0.683 -0.419; H -3.023 -2.416 -0.032; H -3.381 -1.220 1.239", "run_times": ["ωB97X-D3(BJ) relaxations of a neutral species, with its vibrations, and its single points in four functionals and with spin–orbit coupling, and its ions at that structure, its Hartree–Fock orbitals and its dipole in small fields, in PySCF (23 atoms): 1,473 s on 8 vCPUs (AMD EPYC).", "ωB97X-D3(BJ) single points of a neutral and its cation, with the neutral's Hartree–Fock orbitals and G0W0 levels, in PySCF (23 atoms): 242 s on 8 vCPUs (AMD EPYC)."]}